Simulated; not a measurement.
{"formula": "BiRuTe", "space_group": "P2_1/c", "property": "Seebeck coefficient against doping and temperature", "of": {"carriers": "holes"}, "method": {"name": "Boltzmann equation at a constant relaxation time, on HSE06's bands with spin–orbit coupling, as our own script fitted them to its levels and r²SCAN's", "program": "The DFT code and BoltzTraP2 26.3.1", "known_error": "In our tests on 16 doped crystals with gaps under 1 eV in r²SCAN, it missed 66 measured coefficients by 20 μV/K in the median, and nine in ten by under 70."}, "notes": ["BoltzTraP2 interpolated the bands from 390 k-points that symmetry leaves distinct, and misses further points near the edges by about 3 meV.", "Each mass is that of one parabolic band with as many holes and the same conductivity or Seebeck coefficient. Those are of the holes alone, and count the undoped crystal's own among them.", "The values without an axis are for grains of all orientations side by side. In so low a symmetry the axes are the conductivity's principal ones, which are found anew at each doping and temperature.", "While one sign of carrier conducts, the coefficient depends on how the relaxation time changes with energy, and not on its length. The second set of values has scattering in proportion to the density of states, which in doped crystals missed measurements by more, nearly always falling short, and sometimes had the wrong sign.", "The highest power factor is sought among the dopings of 10¹⁷ to 10²¹ per cm³ that give the coefficient the carriers' own sign, and leave the Fermi level within 0.5 eV of the gap.", "Doping only moves the Fermi level in the static crystal's bands, which is crude at 10²¹ per cm³. Phonon drag and polarons are left out, and whether the crystal can be so doped or so heated isn't calculated.", "The remaining notes are on the crystal's structure and ground state.", "Without spin–orbit coupling, the gap in r²SCAN of a compound of Pb, Bi or Po can be far wider than the real one, as it is in PbTe and Bi₂Te₃."], "caution": "Some of these results are doubtful; see the notes after them.", "values": {"net_doping_per_cm3": [1e+18, 1e+19, 1e+20, 1e+21], "seebeck_coefficient_microvolt_per_K": {"300 K": [492, 299, 138, 52], "600 K": [609, 418, 232, 95], "900 K": [228, 454, 295, 129]}, "seebeck_coefficient_with_scattering_by_density_of_states_microvolt_per_K": {"300 K": [411, 221, 69, -6], "600 K": [513, 321, 138, 11], "900 K": [210, 362, 197, 39]}, "seebeck_coefficient_by_axis_microvolt_per_K": {"best conducting": {"300 K": [484, 291, 128, 51], "600 K": [596, 403, 219, 93], "900 K": [281, 448, 282, 128]}, "second": {"300 K": [491, 299, 139, 46], "600 K": [606, 416, 231, 93], "900 K": [151, 443, 294, 130]}, "third": {"300 K": [516, 323, 159, 59], "600 K": [641, 449, 261, 100], "900 K": [242, 476, 316, 130]}}, "conductivity_over_relaxation_time_1e18_per_ohm_m_s": {"300 K": [0.057, 0.56, 5.3, 34], "600 K": [0.047, 0.46, 4.4, 30], "900 K": [0.13, 0.37, 3.4, 25]}, "conductivity_over_relaxation_time_by_axis_1e18_per_ohm_m_s": {"best conducting": {"300 K": [0.088, 0.86, 7.8, 44], "600 K": [0.066, 0.65, 6.0, 38], "900 K": [0.15, 0.48, 4.4, 31]}, "second": {"300 K": [0.052, 0.51, 4.9, 30], "600 K": [0.043, 0.42, 4.0, 27], "900 K": [0.12, 0.34, 3.0, 22]}, "third": {"300 K": [0.03, 0.31, 3.4, 29], "600 K": [0.032, 0.31, 3.1, 25], "900 K": [0.097, 0.29, 2.7, 21]}}, "undoped_seebeck_coefficient_microvolt_per_K": {"600 K": 116, "900 K": 103}, "undoped_seebeck_coefficient_with_scattering_by_density_of_states_microvolt_per_K": {"600 K": 102, "900 K": 114}, "undoped_seebeck_coefficient_by_axis_microvolt_per_K": {"best conducting": {"600 K": 180, "900 K": 166}, "second": {"600 K": -26, "900 K": 18}, "third": {"600 K": 222, "900 K": 119}}, "undoped_conductivity_over_relaxation_time_1e18_per_ohm_m_s": {"600 K": 0.005, "900 K": 0.12}, "undoped_conductivity_over_relaxation_time_by_axis_1e18_per_ohm_m_s": {"best conducting": {"600 K": 0.0064, "900 K": 0.14}, "second": {"600 K": 0.0053, "900 K": 0.12}, "third": {"600 K": 0.0033, "900 K": 0.089}}, "undoped_carriers_of_each_sign_per_cm3": {"600 K": 6.1e+16, "900 K": 2e+18}, "fermi_level_below_the_valence_band_top_eV": {"300 K": [-0.08, -0.01, 0.07, 0.23], "600 K": [-0.23, -0.11, 0.02, 0.21], "900 K": [-0.34, -0.23, -0.05, 0.17]}, "conductivity_mass_in_electron_masses": {"300 K": [0.5, 0.5, 0.53, 0.82], "600 K": [0.61, 0.61, 0.65, 0.94], "900 K": [0.8, 0.81, 0.84, 1.1]}, "seebeck_mass_in_electron_masses": {"300 K": [0.99, 1.0, 1.2, 1.7], "600 K": [1.3, 1.3, 1.4, 1.7], "900 K": [1.5, 1.5, 1.5, 1.6]}, "highest_power_factor_over_relaxation_time_1e10_W_per_m_K2_s": {"300 K": 11, "600 K": 30, "900 K": 44}, "doping_at_that_power_factor_per_cm3": {"300 K": 2e+20, "600 K": 4e+20, "900 K": 6e+20}, "seebeck_coefficient_at_that_power_factor_microvolt_per_K": {"300 K": 106, "600 K": 136, "900 K": 164}, "gap_of_these_bands_eV": 0.76}, "structure": {"cell": {"a": 6.806, "b": 6.679, "c": 6.845, "beta": 114.38}, "sites": [["Bi", "4e", 0.1407, 0.143, 0.3797], ["Ru", "4e", 0.286, 0.5067, 0.2963], ["Te", "4e", 0.349, 0.6363, 0.6758]], "relaxed_in": "r²SCAN", "starting_structure": "a calculated one, made by putting other elements into a structure from the Materials Project or the Crystallography Open Database and relaxing it with the learned potential PET-OMat"}, "ground_state": {"method": "r²SCAN", "program": "dft", "energy_above_hull_meV_per_atom": 0, "magnetic_order": "none"}, "notes_on_the_results": {"notes": ["The bands are r²SCAN's, corrected by a fit to HSE06's own levels at 51 k-points. Near the edges the fit misses a point that is left out of it by about 12 meV, on average.", "The bands have a gap of 0.76 eV, against a gap of 0.41 eV in r²SCAN with spin–orbit coupling. HSE06 was made self-consistent on a thin k-mesh, which can widen a narrow gap by about 0.05 eV.", "Within 0.3 eV of their top, the valence bands have maxima at a point near k = (0.58, 0, −0.27) (2 valleys), at a point near k = (0.38, 0.5, −0.57) (2 valleys, 0.07 eV lower) and at a point near k = (0.38, 0.5, −0.6) (2 valleys, 0.14 eV lower). Here k is in the reciprocal axes of the conventional cell. Valleys with a barrier of under 15 meV between them count as one.", "The undoped crystal's own electrons and holes change the coefficient by 10 μV/K or more up to 10¹⁹ per cm³ at 900 K, and the second set's often at heavier doping and lower temperature too. Those values hang on the gap, and on giving electrons and holes the same relaxation time.", "The undoped values hang on the gap, and the coefficient above all on the assumption that electrons and holes have the same relaxation time. At 600 K they hold only for a perfect crystal, since a real one's defects can outnumber so few carriers. At 300 K the gap is too wide for the sums to give them."]}, "run_times": {"this_property": ["r²SCAN+SOC single point with band energies, 10 runs (12 atoms, 72 k-points): from 21 s (bands at 9 k-points) to 51 s (bands at 74 k-points) on 16 vCPUs, summing to 6.2 min.", "Gaussian-process model of a hybrid's correction to the bands, 4 runs: 2 to 3 s each on 4 vCPUs (Intel Xeon), summing to 10 s.", "HSE06+SOC single point with band energies, 6 runs (12 atoms, 20 k-points, light settings): from 77 s (bands at 6 k-points) to 96 s (bands at 9 k-points) on 32 vCPUs (AMD EPYC), summing to 8.3 min.", "BoltzTraP2, band interpolation and Boltzmann transport (12 atoms, 12 bands, 390 irreducible k-points): 5 s on 4 vCPUs (Intel Xeon).", "BoltzTraP2, band interpolation and search for valleys (12 atoms, 12 bands, 390 irreducible k-points): 3 s on 4 vCPUs (Intel Xeon).", "Together these used 6.1 vCPU-hours."]}}